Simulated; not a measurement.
{"formula": "Sr3Ti2O7", "space_group": "I4/mmm", "property": "Seebeck coefficient against doping and temperature", "of": {"carriers": "holes"}, "method": {"name": "Boltzmann equation at a constant relaxation time, on r²SCAN's bands with spin–orbit coupling", "program": "The DFT code and BoltzTraP2 26.3.1", "known_error": "In our only tests with gaps over 1 eV in r²SCAN, on three oxides and TiCoSb, whose gaps reach 2.2 eV, it fell short of all 14 measured coefficients, typically by a third. Our checks add no k-points between the lines that a note describes, so a value can occasionally be off by several times what they show, above all where many bands cross near an edge, as in a supercell."}, "notes": ["Each mass is that of one parabolic band with as many holes and the same conductivity or Seebeck coefficient.", "The values without an axis are for grains of all orientations side by side.", "While one sign of carrier conducts, the coefficient depends on how the relaxation time changes with energy, and not on its length. The second set of values has scattering in proportion to the density of states, which in doped crystals missed measurements by more, nearly always falling short, and sometimes had the wrong sign.", "Doping only moves the Fermi level in the static crystal's bands, which is crude at 10²¹ per cm³. Phonon drag and polarons are left out, and whether the crystal can be so doped or so heated isn't calculated.", "The remaining notes are on the crystal's structure and ground state.", "The gap in r²SCAN is typically 20 to 30% too narrow, by our tests."], "caution": "Some of these results are doubtful; see the notes after them.", "values": {"net_doping_per_cm3": [1e+18, 1e+19, 1e+20, 1e+21], "seebeck_coefficient_microvolt_per_K": {"300 K": [653, 455, 264, 126], "600 K": [794, 596, 400, 221], "900 K": [858, 659, 462, 270]}, "seebeck_coefficient_with_scattering_by_density_of_states_microvolt_per_K": {"300 K": [579, 382, 188, null], "600 K": [708, 510, 314, null], "900 K": [787, 588, 392, 210]}, "seebeck_coefficient_by_axis_microvolt_per_K": {"a": {"300 K": [678, 481, 293, 163], "600 K": [827, 629, 433, 248], "900 K": [879, 681, 483, 288]}, "c": {"300 K": [null, null, null, null], "600 K": [729, 530, 334, 150], "900 K": [791, 593, 396, 207]}}, "conductivity_over_relaxation_time_1e18_per_ohm_m_s": {"300 K": [null, null, null, 7.8], "600 K": [0.0077, 0.077, 0.76, 6.8], "900 K": [0.0068, 0.068, 0.68, 6.5]}, "conductivity_over_relaxation_time_by_axis_1e18_per_ohm_m_s": {"a": {"300 K": [0.0094, 0.094, 0.9, 7.2], "600 K": [0.0077, 0.077, 0.76, 7.4], "900 K": [0.0077, 0.077, 0.77, 7.7]}, "c": {"300 K": [null, null, null, 9.0], "600 K": [0.0078, 0.078, 0.75, 5.6], "900 K": [0.005, 0.05, 0.49, 4.2]}}, "fermi_level_below_the_valence_band_top_eV": {"300 K": [-0.13, -0.07, -0.01, 0.07], "600 K": [-0.34, -0.23, -0.11, 0.03], "900 K": [-0.58, -0.4, -0.22, -0.03]}, "conductivity_mass_in_electron_masses": {"300 K": [null, null, null, 3.6], "600 K": [3.6, 3.6, 3.7, 4.1], "900 K": [4.1, 4.1, 4.2, 4.3]}, "seebeck_mass_in_electron_masses": {"300 K": [3.4, 3.5, 3.5, 4.8], "600 K": [5.1, 5.1, 5.2, 5.8], "900 K": [5.6, 5.6, 5.6, 5.7]}, "highest_power_factor_over_relaxation_time_1e10_W_per_m_K2_s": {"300 K": null, "600 K": 33, "900 K": 48}, "doping_at_that_power_factor_per_cm3": {"300 K": null, "600 K": 1e+21, "900 K": 1e+21}, "seebeck_coefficient_at_that_power_factor_microvolt_per_K": {"300 K": null, "600 K": 221, "900 K": 270}, "gap_of_these_bands_eV": 2.34}, "structure": {"cell": {"a": 3.903, "c": 20.343}, "sites": [["Sr", "2a", 0, 0, 0], ["Sr", "4e", 0, 0, 0.1843], ["Ti", "4e", 0, 0, 0.4024], ["O", "2b", 0, 0, 0.5], ["O", "4e", 0, 0, 0.3065], ["O", "8g", 0, 0.5, 0.0961]], "relaxed_in": "r²SCAN", "starting_structure": "a measured one from the Crystallography Open Database"}, "ground_state": {"method": "r²SCAN", "program": "dft", "energy_above_hull_meV_per_atom": 0, "magnetic_order": "none"}, "notes_on_the_results": {"notes": ["The bands have a gap of 2.34 eV, against a gap of 2.35 eV without spin–orbit coupling.", "Within 0.3 eV of their top, the valence bands have maxima at the zone-boundary point k = (0.5, 0.5, 0) (2 valleys), at the zone-boundary point k = (0.5, 0.5, 0.5) (2 valleys, 0.15 eV lower), at the zone-boundary point k = (0.5, 0.5, 0.5) (2 valleys, 0.19 eV lower), at Γ (one valley, 0.27 eV lower) and further off at other points. Here k is in the reciprocal axes of the conventional cell. Valleys with a barrier of under 15 meV between them count as one. Where two bands cross, the interpolation can make the crossing look like a valley.", "The sums count the calculated bands' states within 1.2 eV of the band edges, with BoltzTraP2's limit on the Fermi function's argument (fd._FD_XMAX) set to 60. For the second set, our script finds the mean squared velocity at each energy in bins of 0.005 meV, on up to eight randomly shifted k-meshes.", "BoltzTraP2 interpolated the bands from 490 k-points that symmetry leaves distinct, and misses further points near the edges by about 1 meV. The crystal's lattice planes lie up to 10.2 Å apart, so each k-point near a band edge was put on a line of 16 across the zone, at right angles to those planes. As a check, the sums were repeated with lines of half as many, and with a Fourier series that is smoother from one line to the next, each time with other random shifts. That changes the given tables of Seebeck coefficients and conductivities by 5% or less, with a coefficient's size taken as at least 86 μV/K and at most 500. Any that it changes by over 5%, or doesn't give, is null, as is an axis's coefficient wherever its conductivity is. So is any mass or power factor that rests on one, or itself changes by over 10%, or whose best doping isn't settled.", "The highest power factor is sought among the dopings of 10¹⁷ to 10²¹ per cm³ that give the coefficient the carriers' own sign, and leave the Fermi level within 0.5 eV of the gap. At 600 and 900 K it is still rising at one of those limits."]}, "run_times": {"this_property": ["r²SCAN+SOC single point with band energies, 3 runs (12 atoms, 64 k-points): from 19 s (bands at 41 k-points) to 76 s (bands at 115 k-points) on 16 vCPUs, summing to 2.0 min.", "r²SCAN+SOC single point with band energies, 2 runs (12 atoms, 64 k-points): 5.0 min (bands at 172 k-points) and 7.3 min (bands at 173 k-points) on 4 vCPUs (Intel Xeon).", "BoltzTraP2, band interpolation and Boltzmann transport, 3 runs (12 atoms, 13 bands): from 23 s to 23 s (both of those: 490 irreducible k-points) on 4 vCPUs (AMD EPYC), summing to 69 s.", "BoltzTraP2, band interpolation and search for valleys (12 atoms, 13 bands, 151 irreducible k-points): 4 s on 4 vCPUs (AMD EPYC).", "Together these used 86 vCPU-minutes."]}}